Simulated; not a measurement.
{"formula": "Y2AgAu2", "space_group": "P4/mbm", "property": "electric field gradients and quadrupole couplings", "method": {"name": "r²SCAN", "program": "dft", "known_error": "These runs use's own PAW data, which differ from the ground state's."}, "notes": ["The gradients are for atoms at rest. Vzz is the tensor's principal value of largest size. A coupling is the size of eQVzz/h, for the isotope's tabulated quadrupole moment Q (Stone, IAEA, INDC(NDS)-0833, 2021).", "Spin–orbit coupling is left out, which can move the gradients at and beside Au. In our tests it moved some heavy elements' by next to nothing, and Bi's in Bi₂Se₃ by over half."], "caution": "Some of these results are doubtful; see the notes after them.", "values": {"sites": {"Y": {"Vzz_1e21_V_per_m2": 4.92, "asymmetry": 0.74}, "Ag": {"Vzz_1e21_V_per_m2": 11.6, "asymmetry": 0.0}, "Au": {"Vzz_1e21_V_per_m2": 17.4, "asymmetry": 0.24, "Vzz_axis": "along c", "isotope": "197Au", "quadrupole_coupling_size_MHz": 230, "highest_NQR_line_MHz": 116}}}, "structure": {"cell": {"a": 7.828, "c": 3.737}, "sites": [["Y", "4g", 0.1684, 0.6684, 0], ["Ag", "2b", 0, 0, 0.5], ["Au", "4h", 0.3688, 0.8688, 0.5]], "relaxed_in": "r²SCAN", "starting_structure": "a calculated one from the Open Quantum Materials Database"}, "ground_state": {"method": "r²SCAN", "program": "dft", "energy_above_hull_meV_per_atom": 26, "magnetic_order": "none"}, "notes_on_the_results": {"notes": ["By Löwdin's projections in the DFT code, Au's d orbitals hold 9.59 electrons, and dxy + dx²−y² − (dxz + dyz)/2 − dz² is +0.01, with z along the axis of Vzz. These counts move charge from anions to cations, so they compare only between sites with like neighbours, and to about 0.03 electron. A positive imbalance makes Vzz more positive, but uneven p orbitals, which aren't counted, often outweigh it.", "The gradient at Au is less sure than the known error says. Those of linear gold(I) were 11 to 38% too small, and those of square-planar gold(III) up to 1.9 mm/s off, most of all where the measured one is near zero.", "At Y and Ag, a coarser mesh of k-points may change the gradient by up to a quarter, or by 0.04 × 10²¹ V/m² where it is small."]}, "run_times": {"this_property": ["r²SCAN single point with electric field gradients (10 atoms, 1,782 k-points): 2.0 min on 4 vCPUs (Intel Xeon).", "r²SCAN single point with electric field gradients on a coarser k-mesh as a check (10 atoms, 792 k-points): 55 s on 4 vCPUs (Intel Xeon).", "r²SCAN single point (10 atoms, 400 k-points): 54 s on 4 vCPUs (Intel Xeon).", "Together these used 15 vCPU-minutes."]}}